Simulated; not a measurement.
{"formula": "Y4SiTe3", "space_group": "Cmmm", "property": "electric field gradients and quadrupole couplings", "method": {"name": "r²SCAN+rVV10", "program": "dft", "known_error": "In our tests on 74 crystals, 83 quadrupole couplings of various elements lay typically 10% from the measured ones, and within 25% four times in five, though small ones can be far off."}, "notes": ["The gradients are for atoms at rest. Vzz is the tensor's principal value of largest size. A site's number counts its element's sites in the structure's order.", "Spin–orbit coupling is left out, which can move the gradients at and beside Te. In our tests it moved some heavy elements' by next to nothing, and Bi's in Bi₂Se₃ by over half."], "caution": "Some of these results are doubtful; see the notes after them.", "values": {"sites": {"Y1": {"Vzz_1e21_V_per_m2": 2.75, "asymmetry": 0.25}, "Y2": {"Vzz_1e21_V_per_m2": -3.28, "asymmetry": 0.11}, "Si": {"Vzz_1e21_V_per_m2": 0.33, "asymmetry": 0.31, "Vzz_axis": "along a"}, "Te1": {"Vzz_1e21_V_per_m2": -2.85, "asymmetry": 0.83}, "Te2": {"Vzz_1e21_V_per_m2": -2.33, "asymmetry": 0.39}}}, "structure": {"cell": {"a": 8.686, "b": 12.165, "c": 4.261}, "sites": [["Y", "4g", 0.2777, 0, 0], ["Y", "4j", 0, 0.2675, 0.5], ["Si", "2c", 0.5, 0, 0.5], ["Te", "2d", 0, 0, 0.5], ["Te", "4e", 0.25, 0.25, 0]], "relaxed_in": "r²SCAN+rVV10", "starting_structure": "a calculated one from the Alexandria database"}, "ground_state": {"method": "r²SCAN+rVV10", "program": "dft", "energy_above_hull_meV_per_atom": 9, "magnetic_order": "none"}, "notes_on_the_results": {"notes": ["At Si, a coarser mesh of k-points changes the gradient by 5%.", "By Löwdin's projections, Si's p orbital along the axis of Vzz holds 1.16 electrons, and the two across it 1.14 each on average. These counts move charge from anions to cations, so they compare only between sites with like neighbours, and to about 0.03 electron. In our tests an imbalance of under 0.2 electron followed the gradient poorly.", "At Y1, Y2, Te1 and Te2, a coarser mesh of k-points may change the gradient by up to a quarter, or by 0.04 × 10²¹ V/m² where it is small.", "Where the asymmetry is near 1, Vzz's sign and axis say little.", "The remaining notes are on the crystal's structure and ground state.", "Another structure of this formula, one built by analogy with a form of Sc₄SiTe₃, in space group P2/c, lies 7 meV per atom below the crystal."]}, "run_times": {"this_property": ["r²SCAN+rVV10 single point with electric field gradients, 2 runs (8 atoms): 12 s (864 k-points) and 22 s (1,920 k-points) on 16 vCPUs (AMD EPYC).", "r²SCAN+rVV10 single point (8 atoms, 384 k-points): 36 s on 4 vCPUs (AMD EPYC).", "Together these used 11 vCPU-minutes."]}}